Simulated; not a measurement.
{"formula": "MgAl2O4", "space_group": "Cmcm", "property": "infrared spectrum", "method": {"name": "r²SCAN, from the harmonic vibrations at Γ and the Born charges", "program": "dft", "known_error": "In our tests of r²SCAN on 200 measured infrared and Raman lines of 41 crystals, half of the frequencies were within 1.6% and nine in ten within 7%, soft ones worst, but no intensity was compared with a measurement."}, "notes": ["By symmetry, the optical modes are 6Ag + 4B1g + 2B2g + 6B3g, seen in Raman spectra alone; 7B1u + 7B2u + 4B3u, seen in infrared spectra alone; and 3Au, seen in neither.", "The lines are at their harmonic, transverse frequencies. Stability away from Γ wasn't calculated. Only some are described one by one, mostly the strongest. Intensities are areas, averaged over directions and for a mole of the formula as it's written. A relative one has the largest as 100, and is null where symmetry forbids the line. Brackets give the direction of the field that is absorbed. Only the main shares of the kinetic energy are given. A line with no motion named may still stretch bonds.", "The remaining notes are on the crystal's structure and ground state.", "The gap in r²SCAN is typically 20 to 30% too narrow, by our tests."], "caution": "Some of these results are doubtful; see the notes after them.", "structure": {"cell": {"a": 2.775, "b": 9.17, "c": 9.372}, "sites": [["Mg", "4c", 0, 0.1112, 0.25], ["Al", "8f", 0, 0.3656, 0.0731], ["O", "4a", 0, 0, 0], ["O", "4c", 0, 0.4518, 0.25], ["O", "8f", 0, 0.2698, 0.6101]], "relaxed_in": "r²SCAN", "starting_structure": "a calculated one from the Open Quantum Materials Database"}, "values": {"infrared_active_lines": 18, "strongest_line_cm-1": 459, "its_intensity_km_per_mol": 1151, "total_intensity_km_per_mol": 5403, "highest_polar_longitudinal_frequency_cm-1": 872, "lines": [{"frequency_cm-1": 118, "symmetry": "Au", "relative_intensity": null, "raman_active": false, "kinetic_energy": "Al 58%, O 42%"}, {"frequency_cm-1": 144, "symmetry": "B1u (∥ c)", "relative_intensity": 15, "raman_active": false, "kinetic_energy": "O 49%, Mg 26%, Al 25%"}, {"frequency_cm-1": 252, "symmetry": "B1u (∥ c)", "relative_intensity": 33, "raman_active": false, "kinetic_energy": "Mg 46%, O 35%, Al 19%"}, {"frequency_cm-1": 297, "symmetry": "B2u (∥ b)", "relative_intensity": 17, "raman_active": false, "kinetic_energy": "O 57%, Al 32%"}, {"frequency_cm-1": 363, "symmetry": "B3u (∥ a)", "relative_intensity": 63, "raman_active": false, "kinetic_energy": "O 83%", "motion": "stretches Al–O"}, {"frequency_cm-1": 459, "symmetry": "B3u (∥ a)", "relative_intensity": 100, "raman_active": false, "kinetic_energy": "O 69%, Al 28%", "motion": "stretches Al–O"}, {"frequency_cm-1": 463, "symmetry": "B2u (∥ b)", "relative_intensity": 83, "raman_active": false, "kinetic_energy": "O 77%", "motion": "stretches Al–O"}, {"frequency_cm-1": 475, "symmetry": "B2u (∥ b)", "relative_intensity": 28, "raman_active": false, "kinetic_energy": "Al 40%, O 36%, Mg 24%", "motion": "stretches Al–O"}, {"frequency_cm-1": 542, "symmetry": "B1u (∥ c)", "relative_intensity": 82, "raman_active": false, "kinetic_energy": "Al 59%, O 35%", "motion": "stretches Al–O"}, {"frequency_cm-1": 806, "symmetry": "B3g", "relative_intensity": null, "raman_active": true, "kinetic_energy": "O 74%, Al 20%", "motion": "stretches Al–O"}], "all_absorbing_lines_cm-1": [144, 229, 252, 297, 350, 363, 404, 433, 456, 459, 463, 475, 542, 577, 640, 676, 714, 793], "their_relative_intensities": [15, 0, 33, 17, 14, 63, 0, 0, 0, 100, 83, 28, 82, 14, 5, 1, 13, 0]}, "ground_state": {"method": "r²SCAN", "program": "dft", "energy_above_hull_meV_per_atom": 96, "magnetic_order": "none"}, "notes_on_the_results": {"notes": ["The second strongest line, at 463 cm⁻¹, is 83% as strong as the strongest, so a small error could make them change places.", "The Born charges, as means over directions and each element's atoms, are 2.17 for Mg, 2.92 for Al and −2.00 for O.", "The remaining notes are on the crystal's structure and ground state.", "The crystal lies 96 meV per atom above another structure of this formula, a measured one (COD 9005807) in space group Fd-3m."]}, "run_times": {"this_property": ["r²SCAN DFPT Γ-point phonons, permittivity and Born charges with their ground state (14 atoms, 80 k-points, 320-point k-mesh for the field's response in a reduced basis): 3.0 min on 16 vCPUs (Intel Xeon)."]}}